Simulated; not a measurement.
{"formula": "Ag3(AsO4)2", "space_group": "P2_1/c", "property": "lattice thermal conductivity", "of": {"temperature_K": 600}, "method": {"name": "the phonons' Boltzmann equation with three-phonon, four-phonon and isotope scattering but none by spins, and wave-like tunnelling between branches, on forces from r²SCAN", "program": "The DFT code, phono3py 4.13 and FourPhonon 1.3, with our own scripts for the force constants", "known_error": "In our tests near 300 K, some in PBEsol, crystals that were too anharmonic for this method or had imaginary modes came out at 0.3 to 4 times the measured value."}, "notes": ["The crystal is taken as perfectly ordered, and any mixing of its elements on one kind of site, as in a solid solution, would usually lower the conductivity, and greatly if their masses differ widely.", "The forces are those of the ferrimagnetic state that was calculated, at 0 K. Heat that the spins carry is left out, and so is their scattering of phonons. That scattering would lower the lattice's part, above all where the spins are disordered. In our test at 300 K, MnF₂, MnO and MnTe, and NiO and Fe₂O₃ with a U, came out at 0.7 to 1.4 times their measured conductivities, but Cr₂O₃ at 3.4 times.", "An element's sites are numbered in the order in which the structure lists them.", "Wavevectors q are in the reciprocal axes of the conventional cell.", "The remaining notes are on the crystal's structure and ground state.", "r²SCAN can choose the wrong magnetic order, or give one to a crystal that really has none."], "caution": "Some of these results are doubtful; see the notes after them.", "values": {"conductivity_W_per_m_K": null}, "structure": {"cell": {"a": 5.847, "b": 11.99, "c": 5.442, "beta": 112.47}, "sites": [["Ag", "2a", 0, 0, 0], ["Ag", "4e", 0.363, 0.1538, 0.7015], ["As", "4e", 0.2492, 0.6215, 0.0967], ["O", "4e", -0.0089, 0.2061, 0.459], ["O", "4e", 0.2142, -0.0015, 0.7566], ["O", "4e", 0.2923, 0.5782, 0.816], ["O", "4e", 0.5194, 0.6781, 0.3054]], "relaxed_in": "r²SCAN", "starting_structure": "a guess, made by putting other elements into another crystal's structure, and relaxing or resizing it with learned potentials"}, "ground_state": {"method": "r²SCAN", "program": "dft", "energy_above_hull_meV_per_atom": 40, "magnetic_order": "ferrimagnetic"}, "notes_on_the_results": {"notes": ["The conductivity isn't settled, since at 600 K the calculated widths of its phonons are on average 9.7% of their frequencies, and we trust this perturbation theory only up to 8%. Without four-phonon scattering, whose calculated rates are unsure once they are so high, the mean width would be 6.0%. The fitted force constants give no imaginary phonon.", "The solution itself came to 0.99 W/(m K), as a mean over directions. That and the figures below may be far off, and count as no values. In our tests, crystals that were too anharmonic mostly came out at 0.4 to 0.9 times their measured conductivities, but CuI at 4 times. The force constants were fitted to the forces in 70 randomly displaced supercells, with Born charges found by perturbation theory with PBEsol+U, on the crystal as relaxed in that, with a U of 5 eV on Ag.", "By direction, the solution came to 0.95 W/(m K) along a, 0.99 along b and 1.01 along c.", "The heat capacity is 2.82 MJ/(m³ K). In displacements as large as classical thermal motion's, the cubic forces are 27% of the harmonic ones. The strongest bonds set that figure, which says little of a loosely held atom. Over all the modes, most of which carry little heat, the phonons' widths are on average 9.7% of their frequencies, and would be 6.0% without four-phonon scattering. Four-phonon collisions make 36% of the scattering of those that carry the heat.", "Half of the heat is carried by phonons below 39 cm⁻¹, and nine tenths below 172, in a spectrum that reaches 843 and whose widest gap runs from 510 to 686. Half is carried by free paths of over 4.6 nm, in modes that hold 0.58% of the heat capacity. Half is carried by phonons that are faster than 1.9 km/s, and half by those that live longer than 2.3 ps. These medians follow whichever modes still carry the heat, so more scattering can raise them.", "By frequency, in steps of 50 cm⁻¹ from zero, the shares of the heat are 58, 20, 10, 5, 3 and 2%, with 3% above 300. By branch, counted from the lowest at each wavevector, the first 6 carry 23, 26, 8, 3, 3 and 1%, and the other 72 together 35%.", "These are the 8 modes with the largest shares of the heat on this mesh of 243 wavevectors, each with its number of equivalent wavevectors, its frequency, speed and lifetime, and their joint share: branch 1 at q = (0, 1/3, 0), ×2, 18 cm⁻¹, 1.9 km/s, 26 ps, 4.6%; branch 1 at q = (0, 0, 1/9), ×2, 16 cm⁻¹, 2.2 km/s, 28 ps, 4.2%; branch 2 at q = (1/9, 0, 0), ×2, 16 cm⁻¹, 2.2 km/s, 22 ps, 3.3%; branch 2 at q = (0, 0, 1/9), ×2, 17 cm⁻¹, 2.3 km/s, 18 ps, 3.2%; branch 1 at q = (0, 1/3, 1/9), ×4, 24 cm⁻¹, 2.2 km/s, 8.9 ps, 3.0%; branch 2 at q = (1/9, 0, −1/9), ×2, 16 cm⁻¹, 2.0 km/s, 22 ps, 2.8%; branch 2 at q = (0, 1/3, 0), ×2, 23 cm⁻¹, 2.3 km/s, 10 ps, 2.6%; branch 2 at q = (1/9, 1/3, 0), ×4, 26 cm⁻¹, 2.3 km/s, 6.5 ps, 2.4%. The modes nearest Γ also stand for the longer waves that the mesh misses, so their shares, and those of the lowest frequencies, depend on the mesh. The four-phonon rates are sampled at random, so the lifetime and share of a mode that is scattered mostly that way can be far off.", "It would be 41% higher without four-phonon scattering, the same with one isotope of each element, and the same by relaxation times, which treat every collision as resisting the flow. Tunnelling between modes gives 51% of it, or 0.50 W/(m K), which is left out of the shares of the heat above. Our own correction for the longest sound waves, which phono3py's mesh samples poorly, gives 8% of the conductivity. In grains of 100 nm, whose walls scatter every phonon, it is 0.93 W/(m K), or 94% as much. That includes 0.50 W/(m K) of tunnelling, which was calculated again with the walls' scattering added to the modes' widths. Of the heat in those grains, tunnelling aside, half is carried below 48 cm⁻¹ and nine tenths below 187, and the lowest three branches carry 52%. With tunnelling, the conductivity within such a grain is 0.91 W/(m K) along a, 0.93 along b and 0.94 along c. Tunnelling isn't calculated again for the mean values without four-phonon scattering and with one isotope of each element, but is held at 0.50 W/(m K).", "By the fitted force constants, the lowest optical mode at Γ is 41 cm⁻¹, with 59% of its kinetic energy on Ag (59% on Ag2) and 31% on O (26% on O1); and the lowest mode of the waves that double the cell, at q = (0, 1/2, 0), is 27 cm⁻¹, moving the atoms mostly along c, with 50% of its kinetic energy on Ag (32% on Ag2 and 18% on Ag1), 26% on As and 24% on O. Under 40 cm⁻¹ the fit can be off by tens of cm⁻¹, and can hide a weak instability. A mode can be low because its atoms are heavy, so these shares needn't show which atom is held most loosely.", "At 600 K its phonons are strongly damped. Heat then also shifts their frequencies, which is left out, and can change the value by a third or more.", "A separate calculation of its harmonic spectrum, by frozen waves, found no imaginary mode at its own wavevectors.", "The remaining notes are on the crystal's structure and ground state.", "The crystal's relaxation moved far from the starting structure.", "Without a U, the gap in r²SCAN of a compound with moments on an open d shell can be several times too narrow."]}, "run_times": {"this_property": ["Drawing of randomly displaced supercells: 6 s on 4 vCPUs (Intel Xeon).", "r²SCAN single point, 74 runs (spin-polarised): from 32 s (78 atoms, 16 k-points) to 14 min (130 atoms, 36 k-points) on 16 vCPUs, summing to 3.7 h.", "PBEsol+U single point, 2 runs (26 atoms, 24 k-points, spin-polarised): 20 to 27 s each on 4 vCPUs (Intel Xeon).", "PBEsol+U single point, 2 runs (26 atoms, spin-polarised): 11 s (126 k-points) and 62 s (128 k-points) on 16 vCPUs.", "PBEsol+U search for the lowest filling of the orbitals (26 atoms, 10 k-points, spin-polarised, light settings): 29 s on 4 vCPUs (Intel Xeon).", "PBEsol+U relaxation (26 atoms, 60 k-points, spin-polarised, 7 steps): 55 s on 16 vCPUs (Intel Xeon).", "PBEsol+U single point with band energies, 3 runs (26 atoms, 126 k-points, spin-polarised): from 15 s (bands at 39 k-points) to 34 s (bands at 20 k-points) on 16 vCPUs, summing to 78 s.", "PBEsol+U DFPT permittivity and Born charges with their ground state (26 atoms, 126 k-points, 864-point k-mesh for the field's response in a reduced basis, spin-polarised): 9.6 min on 32 vCPUs (AMD EPYC).", "phono3py and FourPhonon, phonon Boltzmann transport with three-phonon scattering and randomly sampled four-phonon processes, after a fit of force constants to given forces (26 atoms, 243 three-phonon q-points): 8.2 min on 16 vCPUs (AMD EPYC).", "Together these used 67 vCPU-hours."]}}